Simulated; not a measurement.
{"formula": "La2Ni2Ge2C", "space_group": "C2/m", "property": "Bader charges", "method": {"name": "r²SCAN, with Bader's analysis of the density", "program": "our DFT code", "known_error": "In our tests on over 100 crystals, our DFT code's and VASP's mean charges of an element differed by 0.01 e in the median, and by about 0.3 e at most, in perchlorates, where our DFT code's match a calculation with all the electrons."}, "notes": ["A Bader charge is not an oxidation state: in a salt it's usually smaller, and in an alloy it also counts how the atoms share the space.", "Our own script averages the atoms' charges, and gives any maximum of the density on a bond between two like atoms of a non-metal or metalloid to those atoms.", "Electrons between the atoms, as in an electride, count as an atom's unless the density has a maximum there."], "structure": {"cell": {"a": 11.22, "b": 4.132, "c": 7.122, "beta": 127.67}, "sites": [["La", "4i", 0.4431, 0, 0.1871], ["Ni", "4i", 0.1861, 0, 0.2696], ["Ge", "4i", 0.184, 0, 0.6094], ["C", "2a", 0, 0, 0]], "relaxed_in": "r²SCAN", "starting_structure": "a calculated one from the Alexandria database"}, "values": {"mean_charges_e": {"La": 1.54, "Ni": -0.24, "Ge": -0.66, "C": -1.28}, "mean_basin_volumes_Å3": {"La": 21.9, "Ni": 14.4, "Ge": 22.4, "C": 13.2}}, "ground_state": {"method": "r²SCAN", "program": "our DFT code", "energy_above_hull_meV_per_atom": 62, "magnetic_order": "none"}, "run_times": {"this_property": ["Our DFT code, r²SCAN single point with Bader charges (7 atoms, 672 k-points): 82 s on 4 vCPUs (Intel Xeon)."]}}